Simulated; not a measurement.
{"formula": "TiRhAs", "space_group": "Pnma", "property": "vacancy", "of": {"defect": "Rh vacancy", "charge": 0}, "method": {"name": "r²SCAN supercell, relaxed in a fixed cell", "program": "dft", "known_error": "In 25 pure metals the vacancy's energy was 0.3 eV from the measured one on average and up to 1.1 eV off; no alloy or metallic compound was checked, and of magnetic compounds only two oxides, whose O vacancies were 0.3 and 0.9 eV too high."}, "notes": ["It is in a supercell of 48 atoms that repeats every 9.8 Å.", "In the compound the chemical potential of Rh is at most its element's, and wherever it is lower, the vacancy costs less by as much.", "The remaining notes are on the crystal's structure and ground state.", "A real form can lie above another if it is made at high pressure or temperature. DFT can also misrank two forms, as r²SCAN puts rutile above anatase, and hcp Co above bcc."], "caution": "The crystal's structure or ground state is in some doubt; see the notes after the results.", "structure": {"cell": {"a": 6.363, "b": 3.811, "c": 7.392}, "sites": [["Ti", "4c", 0.0318, 0.25, 0.1821], ["Rh", "4c", 0.1427, 0.25, 0.5643], ["As", "4c", 0.2485, 0.25, 0.8783]], "relaxed_in": "r²SCAN", "starting_structure": "a measured one from the Crystallography Open Database"}, "values": {"formation_energy_with_its_atom_put_in_its_element_eV": 1.19, "the_same_with_no_atom_moved_eV": 1.55, "element_as": "fcc Rh (space group Fm-3m)", "change_of_net_moment_muB": 0.0}, "ground_state": {"method": "r²SCAN", "program": "dft", "energy_above_hull_meV_per_atom": 53, "magnetic_order": "none"}, "notes_on_the_results": {"notes": ["Relaxing moves the nearest atoms: 4 As by 0.04 to 0.22 Å inwards; 2 Rh by 0.02 Å inwards; 2 Ti by 0.01 Å inwards.", "A learned potential (PET-OMat) gave DFT its first guess, and found no other low minimum by pushing the atoms around this vacancy.", "The remaining notes are on the crystal's structure and ground state.", "The crystal lies 53 meV per atom above another structure of this formula, one from OQMD in space group F-43m.", "The ground state's bands, in r²SCAN, touch or overlap only slightly, and that functional can close a real gap."]}, "run_times": {"this_property": ["The learned potential PET-OMat, relaxations of a supercell with a vacancy (47 atoms, 1 defect position): 26 s on 16 vCPUs (AMD EPYC).", "r²SCAN relaxation in a fixed cell, 2 runs (3×3×3 k-mesh): 74 s (47 atoms, 5 steps) and 86 s (48 atoms, 4 steps) on 16 vCPUs (Intel Xeon).", "r²SCAN single point, 5 runs: from 17 s (12 atoms, 864 k-points) to 6.3 min (47 atoms, 6×6×6 k-mesh) on 16 vCPUs (Intel Xeon), summing to 12 min.", "r²SCAN single point (12 atoms, 108 k-points): 16 s on 4 vCPUs (Intel Xeon).", "Together these used 3.9 vCPU-hours.", "Its runs, timed or not, include those on the perfect crystal, but not any shared ones behind its element's energy."]}}